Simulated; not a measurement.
{"material": "amorphous Zn₇₀Si₁₆In₁₄ oxide", "family": "amorphous oxide semiconductors", "design": {"base": "Zn", "second": "Si", "second_percent": 16, "third": "In", "third_percent": 14, "fourth": null, "fourth_percent": 0}, "nominal_atomic_percent": {"In": 6.28, "O": 55.16, "Si": 7.17, "Zn": 31.39}, "method": "One cell of this glass, which learned potentials quenched from the melt and DFT then relaxed. One cell's values scatter about the glass's. Springs kept the hot anions from pairing. So fast a quench leaves more disorder than a real glass has, and the composition may really crystallise or unmix. VASP then calculated the cells in r²SCAN+rVV10 at one k-point, without spin. A cell counts as relaxed if no force is over 0.15 eV/Å. A learned potential proposes how the ions follow a strain or a field, and directions in which it slides are pinned. That can leave one cell's modulus a fifth too high. The moduli are Voigt's averages, an upper bound. Neighbours are counted within 1.32 times the cation's usual distance to its three nearest anions, and their means are over the cations. The mean bond length averages each kind of bond's median. The formation energy is from the elements' crystals and molecules, whose runs had their own cutoff and k-meshes, with no correction. The electrons' responses are plain r²SCAN's. ε∞ is from our DFT code, by perturbation theory on a 3×3×3 mesh, with the cells as VASP had relaxed them. The ions' part of κ is VASP's, with Born charges from a finite field at one k-point. The spectrum is VASP's, of independent electrons on a 3×3×3 mesh, with the empty bands raised by HSE06's shift. Tauc's line is fitted where α is 30,000 to 200,000 per cm, and no gap is given where it ends well below the cells' lowest transitions. The index is at 633 nm, from our DFT code's ε∞, with that spectrum's dispersion.", "check_against_measurements": {"summary": "Against measurements on dense films and bulk glasses of oxides and oxynitrides, this method's mean error, and its root-mean-square error in a change, were: density 1% low and 5% (45 cases); Young's modulus 18% low and 21% (29 cases); index 1% high and 3% (34 cases); dielectric constant κ 3% low and 37% (76 cases); Tauc gap 13% low and 23% (31 cases, and 1 with no value). Over amorphous materials of all sorts, they were 1% high and 2% for 50 bond lengths, and 1% high and 13% for 53 coordination numbers. No formation energy or thermal conductivity was compared. Those cases had ε∞ from VASP's finite field at one k-point, so the index and κ with our DFT code's ε∞ haven't been compared with measurements.", "properties": {"density": {"bar": "met", "least_change_taken_as_resolved": "12%"}, "Young's modulus": {"bar": "missed, with an error in a change of 21% (23% among films), against a bar of 11% and 64% for predicting no change", "least_change_taken_as_resolved": "26%"}, "refractive index": {"bar": "missed, with an error in a change of 4.1% among films, against a bar of 3.5% and 19% for predicting no change", "least_change_taken_as_resolved": "7%"}, "dielectric constant κ": {"bar": "missed, with an error in a change of 37% (45% among films), against a bar of 15% and 90% for predicting no change", "least_change_taken_as_resolved": "57%"}, "mean bond length": {"bar": "missed, with an error in a change of 2.7% among films, against a bar of 2% and 22% for predicting no change", "least_change_taken_as_resolved": "4%"}, "mean coordination number": {"bar": "missed, with an error in a change of 13% (15% among films), against a bar of 10% and 69% for predicting no change", "least_change_taken_as_resolved": "17%"}}}, "atoms_in_the_cell": {"In": 6, "O": 53, "Si": 7, "Zn": 30}, "density_g_per_cm3": 5.153, "youngs_modulus_gpa": 89.89, "mean_coordination": 4.302, "mean_bond_length_angstrom": 1.956, "formation_energy_ev_per_atom": -1.889, "static_dielectric_constant": 10.291, "refractive_index": 1.968, "bulk_modulus_gpa": 94.316, "shear_modulus_gpa": 33.512, "electronic_dielectric_constant": 3.711, "hse06_gap_between_levels_at_gamma_ev": 2.662, "failures": [], "structure_from_the_learned_potential": {"cubic_cell_side_angstrom": 10.637, "positions_angstrom": {"In": [[8.443, 8.488, 3.174], [0.449, 7.397, 0.877], [8.519, 2.599, 7.845], [8.235, 9.356, 6.801], [1.287, 6.545, 3.857], [5.071, 9.522, 4.566]], "O": [[1.234, 5.765, 7.611], [5.002, 7.218, 4.086], [6.471, 8.58, 6.125], [7.769, 3.358, 5.518], [0.721, 3.002, 9.327], [8.16, 10.503, 9.671], [3.754, 10.086, 3.028], [1.478, 2.347, 3.964], [8.091, 6.615, 4.385], [9.093, 7.42, 7.263], [5.867, 4.628, 2.784], [0.231, 2.638, 1.255], [8.734, 10.315, 1.625], [4.165, 7.487, 8.726], [8.833, 0.731, 7.056], [6.488, 1.982, 2.637], [3.582, 4.244, 8.784], [1.108, 10.239, 2.579], [6.043, 10.268, 8.164], [1.563, 5.249, 2.05], [1.081, 0.32, 5.57], [4.044, 2.819, 2.548], [9.207, 9.556, 4.866], [6.596, 5.509, 6.723], [5.915, 0.816, 5.218], [10.534, 5.033, 4.776], [1.394, 9.001, 8.158], [10.358, 7.624, 2.825], [2.674, 5.102, 4.563], [5.783, 10.468, 0.184], [3.418, 1.581, 5.706], [8.71, 4.227, 2.142], [6.504, 9.362, 3.032], [6.873, 8.247, 9.59], [3.931, 1.529, 8.766], [7.579, 7.229, 1.709], [2.279, 7.939, 2.237], [10.51, 0.583, 10.378], [5.87, 3.261, 0.433], [1.326, 2.772, 6.623], [4.785, 6.676, 0.983], [9.777, 8.62, 10.486], [9.334, 1.775, 3.905], [5.136, 3.806, 5.357], [8.89, 2.699, 9.983], [9.252, 4.55, 7.604], [9.971, 5.771, 10.572], [3.964, 9.633, 6.342], [1.166, 7.988, 5.395], [1.989, 6.849, 10.253], [6.412, 3.042, 7.714], [7.174, 5.561, 9.834], [2.811, 9.851, 0.485]], "Si": [[2.557, 9.569, 2.111], [1.858, 1.766, 5.443], [5.561, 3.212, 2.035], [9.332, 10.154, 0.118], [6.67, 9.859, 9.591], [6.424, 3.933, 6.304], [10.428, 2.211, 10.388]], "Zn": [[9.33, 3.709, 4.012], [0.235, 1.336, 2.697], [9.823, 0.757, 5.445], [3.028, 6.262, 1.176], [5.562, 6.728, 9.913], [2.409, 2.771, 8.341], [7.548, 5.615, 2.778], [5.092, 8.552, 7.497], [0.455, 7.554, 7.364], [0.049, 4.9, 8.935], [6.439, 6.852, 5.33], [2.904, 5.968, 8.637], [2.4, 3.764, 3.043], [10.47, 4.562, 1.42], [2.106, 9.476, 6.474], [8.302, 7.118, 10.567], [1.408, 4.616, 6.048], [9.233, 5.968, 5.84], [4.779, 0.791, 7.023], [2.592, 8.579, 9.552], [0.426, 9.272, 4.142], [5.094, 3.223, 9.249], [7.421, 1.668, 4.404], [6.797, 0.239, 1.828], [4.002, 0.409, 10.256], [7.763, 4.037, 0.313], [5.671, 7.717, 2.239], [4.651, 2.1, 4.346], [4.564, 5.32, 4.195], [7.933, 5.927, 8.129]]}}, "structure_relaxed_by_dft": {"cubic_cell_side_angstrom": 10.599, "positions_angstrom": {"In": [[8.415, 8.447, 3.19], [0.457, 7.363, 0.892], [8.506, 2.607, 7.808], [8.173, 9.348, 6.808], [1.285, 6.522, 3.858], [5.058, 9.474, 4.553]], "O": [[1.226, 5.764, 7.574], [4.963, 7.202, 4.068], [6.447, 8.532, 6.09], [7.745, 3.358, 5.495], [0.738, 3.014, 9.288], [8.15, 10.468, 9.651], [3.737, 10.09, 3.039], [1.451, 2.324, 3.93], [8.069, 6.567, 4.379], [9.035, 7.413, 7.263], [5.822, 4.608, 2.757], [0.246, 2.631, 1.247], [8.747, 10.306, 1.638], [4.146, 7.474, 8.704], [8.821, 0.738, 7.054], [6.462, 1.975, 2.616], [3.575, 4.232, 8.692], [1.091, 10.195, 2.559], [6.072, 10.235, 8.11], [1.549, 5.241, 2.044], [1.076, 0.293, 5.528], [4.007, 2.784, 2.498], [9.16, 9.518, 4.873], [6.535, 5.484, 6.719], [5.891, 0.804, 5.194], [10.504, 5.018, 4.755], [1.361, 9.004, 8.149], [10.326, 7.606, 2.83], [2.662, 5.07, 4.544], [5.765, 10.422, 0.183], [3.394, 1.593, 5.688], [8.665, 4.187, 2.142], [6.489, 9.336, 3.018], [6.861, 8.21, 9.549], [3.915, 1.513, 8.727], [7.561, 7.201, 1.713], [2.296, 7.91, 2.252], [10.512, 0.58, 10.324], [5.849, 3.234, 0.405], [1.27, 2.736, 6.592], [4.779, 6.637, 0.977], [9.76, 8.585, 10.457], [9.284, 1.767, 3.889], [5.106, 3.77, 5.322], [8.869, 2.684, 9.942], [9.221, 4.558, 7.567], [9.928, 5.755, 10.543], [3.956, 9.608, 6.325], [1.17, 7.952, 5.397], [1.983, 6.82, 10.218], [6.39, 3.002, 7.677], [7.142, 5.526, 9.795], [2.812, 9.815, 0.494]], "Si": [[2.552, 9.545, 2.117], [1.832, 1.75, 5.408], [5.526, 3.193, 2.005], [9.332, 10.123, 0.124], [6.661, 9.824, 9.556], [6.386, 3.911, 6.278], [10.413, 2.207, 10.339]], "Zn": [[9.289, 3.702, 4.02], [0.184, 1.308, 2.666], [9.784, 0.765, 5.431], [3.026, 6.231, 1.181], [5.539, 6.686, 9.866], [2.401, 2.742, 8.281], [7.51, 5.579, 2.772], [5.076, 8.511, 7.466], [0.432, 7.549, 7.345], [0.056, 4.909, 8.908], [6.406, 6.801, 5.307], [2.895, 5.959, 8.591], [2.376, 3.735, 3.012], [10.421, 4.544, 1.43], [2.107, 9.446, 6.466], [8.281, 7.083, 10.535], [1.406, 4.588, 6.036], [9.21, 5.94, 5.843], [4.778, 0.806, 6.994], [2.573, 8.563, 9.526], [0.428, 9.251, 4.149], [5.079, 3.222, 9.199], [7.386, 1.662, 4.382], [6.794, 0.24, 1.815], [3.991, 0.425, 10.236], [7.743, 4.014, 0.311], [5.651, 7.703, 2.216], [4.611, 2.061, 4.297], [4.54, 5.299, 4.178], [7.892, 5.937, 8.101]]}}, "run_times": ["r²SCAN response to a field in our DFT code, 4 runs (96 to 98 atoms): 26 to 29 s each on one H100."]}